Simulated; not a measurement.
{"formula": "PdSe2", "space_group": "Pbca", "property": "optical phonons", "units": {"highest phonon at Γ without LO–TO splitting": "cm⁻¹", "highest phonon at Γ with LO–TO splitting": "cm⁻¹", "TO phonon at Γ": "cm⁻¹", "LO phonon at Γ": "cm⁻¹"}, "notes": ["The starting structure is a measured one from the Crystallography Open Database, with 12 atoms in the primitive cell.", "A method without structure_from relaxed the crystal itself. Its time sums all of its runs on this crystal, with any search of magnetic orders. A method with structure_from starts from that ground state, whose runs its time leaves out, and so does one with relaxed_again_from, which then relaxes the crystal by its own method. Runs on elements and free atoms, which many crystals share, are mostly left out too. Machines differ, so like runs' times can differ severalfold. K-points are counted before symmetry."], "notes_on_several_methods": [{"methods": ["B3LYP", "HSE06", "HSEsol", "PBE0", "r²SCAN0", "r²SCANh"], "note": "The force constants come from a coarser k-mesh than usual, and are corrected by the change that r²SCAN shows between the two."}], "caution": "Some of these results are doubtful; see the notes after them.", "calculated": {"learned potentials": [{"method": "PET-MAD, harmonic, on a structure that the potential relaxed and DFT didn't", "program": "the learned potential PET-MAD", "relaxed_again_from": "r²SCAN+rVV10", "calculation": "harmonic phonons in a learned potential", "notes": ["PET-MAD learned no dispersion forces, so the low modes that move whole layers, chains or molecules are unsure."], "values": {"highest phonon at Γ without LO–TO splitting": 263}, "vCPU_hours": 0.066, "longest_run": "phonopy, phonon spectrum and thermal properties from given force constants (12 atoms): 2 s on 4 vCPUs (AMD EPYC)"}, {"method": "PET-OMAD, harmonic, on a structure that the potential relaxed and DFT didn't", "program": "the learned potential PET-OMAD", "relaxed_again_from": "r²SCAN+rVV10", "calculation": "harmonic phonons in a learned potential", "notes": ["PET-OMAD learned no dispersion forces, so the low modes that move whole layers, chains or molecules are unsure."], "values": {"highest phonon at Γ without LO–TO splitting": 191}, "vCPU_hours": 0.069, "longest_run": "phonopy, phonon spectrum and thermal properties from given force constants (12 atoms): 2 s on 4 vCPUs (AMD EPYC)"}, {"method": "PET-OMat, harmonic, on a structure that the potential relaxed and DFT didn't", "program": "the learned potential PET-OMat", "relaxed_again_from": "r²SCAN+rVV10", "calculation": "harmonic phonons in a learned potential", "notes": ["PET-OMat learned no dispersion forces, so the low modes that move whole layers, chains or molecules are unsure."], "values": {"highest phonon at Γ without LO–TO splitting": 254}, "vCPU_hours": 0.052, "longest_run": "phonopy, phonon spectrum and thermal properties from given force constants (12 atoms): 2 s on 4 vCPUs (AMD EPYC)"}], "the local density approximation": [{"method": "LDA", "program": "our DFT code", "structure_from": "LDA", "calculation": "lattice dynamics at Γ", "qualified_as": {"highest phonon at Γ with LO–TO splitting": "the same as without the splitting, since it is a metal in LDA"}, "values": {"highest phonon at Γ without LO–TO splitting": 195, "highest phonon at Γ with LO–TO splitting": 195}, "vCPU_hours": 2.5, "longest_run": "Our DFT code, LDA DFPT Γ-point phonons with their ground state (12 atoms, 392 k-points): 9.5 min on 16 vCPUs (AMD EPYC)"}], "GGAs": [{"method": "AM05", "program": "VASP 6.6.1", "structure_from": "AM05", "calculation": "lattice dynamics at Γ", "caution": "Some of these results are doubtful; see the notes after them.", "values": {"highest phonon at Γ without LO–TO splitting": 262}}, {"method": "BLYP", "program": "our DFT code", "structure_from": "BLYP", "calculation": "lattice dynamics at Γ", "caution": "Some of these results are doubtful; see the notes after them.", "values": {"highest phonon at Γ without LO–TO splitting": 239}, "vCPU_hours": 5.7, "longest_run": "Our DFT code, BLYP DFPT Γ-point phonons with their ground state (12 atoms, 144 k-points): 13 min on 16 vCPUs (AMD EPYC)"}, {"method": "BLYP", "program": "our DFT code", "structure_from": "BLYP", "calculation": "the dielectric response", "qualified_as": {"TO phonon at Γ": "the highest polar mode's", "LO phonon at Γ": "the highest of several in any direction"}, "caution": "Some of these results are doubtful; see the notes after them.", "values": {"highest phonon at Γ with LO–TO splitting": 238, "TO phonon at Γ": 227, "LO phonon at Γ": 228}, "vCPU_hours": 1.7, "longest_run": "Our DFT code, BLYP DFPT Γ-point phonons, permittivity and Born charges with their ground state (12 atoms, 40 k-points, further k-points of its own for the field's response): 6.5 min on 16 vCPUs (AMD EPYC)", "notes_on_the_results": {"notes": ["In BLYP, whose gaps are usually too narrow, the least direct gap is only 1.37 eV, so ε∞, which screens the LO–TO splitting, may be too large."]}}, {"method": "PBE", "program": "our DFT code", "structure_from": "PBE", "calculation": "lattice dynamics at Γ", "caution": "Some of these results are doubtful; see the notes after them.", "values": {"highest phonon at Γ without LO–TO splitting": 253}, "vCPU_hours": 5.9, "longest_run": "Our DFT code, PBE DFPT Γ-point phonons with their ground state (12 atoms, 294 k-points): 21 min on 16 vCPUs (Intel Xeon)"}, {"method": "PBE", "program": "our DFT code", "structure_from": "PBE", "calculation": "the dielectric response", "qualified_as": {"TO phonon at Γ": "the highest polar mode's", "LO phonon at Γ": "the highest of several in any direction"}, "caution": "Some of these results are doubtful; see the notes after them.", "values": {"highest phonon at Γ with LO–TO splitting": 253, "TO phonon at Γ": 245, "LO phonon at Γ": 246}, "vCPU_hours": 2.2, "longest_run": "Our DFT code, PBE DFPT Γ-point phonons, permittivity and Born charges with their ground state (12 atoms, 72 k-points, 480-point k-mesh for the field's response in a reduced basis): 8.4 min on 16 vCPUs (Intel Xeon)", "notes_on_the_results": {"notes": ["In PBE, whose gaps are usually too narrow, the least direct gap is only 0.98 eV, so ε∞, which screens the LO–TO splitting, may be too large."]}}, {"method": "PBEsol", "program": "our DFT code", "structure_from": "PBEsol", "calculation": "lattice dynamics at Γ", "qualified_as": {"highest phonon at Γ with LO–TO splitting": "the same as without the splitting, since it is a metal in PBEsol"}, "values": {"highest phonon at Γ without LO–TO splitting": 196, "highest phonon at Γ with LO–TO splitting": 196}, "vCPU_hours": 2.7, "longest_run": "Our DFT code, PBEsol DFPT Γ-point phonons with their ground state (12 atoms, 360 k-points): 10 min on 16 vCPUs (AMD EPYC)"}, {"method": "PBEsol, harmonic, on the crystal relaxed again in that", "program": "our DFT code", "relaxed_again_from": "r²SCAN+rVV10", "calculation": "harmonic phonons", "qualified_as": {"highest phonon at Γ without LO–TO splitting": "relaxed again into space group Pa-3, with a volume 11% smaller than its ground state's"}, "values": {"highest phonon at Γ without LO–TO splitting": 197}, "vCPU_hours": 3.7, "longest_run": "Our DFT code, PBEsol single point (24 atoms, 216 k-points): 93 s on 16 vCPUs (Intel Xeon)", "notes_on_the_results": {"notes": ["The crystal was first relaxed again in that method, from 21.87 to 19.40 Å³ per atom (11% less than in r²SCAN+rVV10) and space group Pa-3. That method has no dispersion forces, so the low modes that move whole layers, chains or molecules are unsure.", "In PBEsol the crystal relaxed again into space group Pa-3, with a volume 11% smaller than its ground state's. So a difference from a value for the ground state's structure may be partly the structure's."]}}, {"method": "revPBE", "program": "our DFT code", "structure_from": "revPBE", "calculation": "lattice dynamics at Γ", "caution": "Some of these results are doubtful; see the notes after them.", "values": {"highest phonon at Γ without LO–TO splitting": 252}, "vCPU_hours": 6.8, "longest_run": "Our DFT code, revPBE DFPT Γ-point phonons with their ground state (12 atoms, 196 k-points): 21 min on 16 vCPUs (Intel Xeon)"}, {"method": "revPBE", "program": "our DFT code", "structure_from": "revPBE", "calculation": "the dielectric response", "qualified_as": {"TO phonon at Γ": "the highest polar mode's", "LO phonon at Γ": "the highest of several in any direction"}, "caution": "Some of these results are doubtful; see the notes after them.", "values": {"highest phonon at Γ with LO–TO splitting": 252, "TO phonon at Γ": 240, "LO phonon at Γ": 241}, "vCPU_hours": 0.3, "longest_run": "Our DFT code, revPBE DFPT Γ-point phonons, permittivity and Born charges with their ground state (12 atoms, 60 k-points, further k-points of its own for the field's response): 67 s on 16 vCPUs (AMD EPYC)", "notes_on_the_results": {"notes": ["In revPBE, whose gaps are usually too narrow, the least direct gap is only 1.44 eV, so ε∞, which screens the LO–TO splitting, may be too large."]}}, {"method": "RPBE", "program": "our DFT code", "structure_from": "RPBE", "calculation": "lattice dynamics at Γ", "caution": "Some of these results are doubtful; see the notes after them.", "values": {"highest phonon at Γ without LO–TO splitting": 250}, "vCPU_hours": 3.0, "longest_run": "Our DFT code, RPBE DFPT Γ-point phonons with their ground state (12 atoms, 210 k-points): 9.6 min on 16 vCPUs (AMD EPYC)"}, {"method": "RPBE", "program": "our DFT code", "structure_from": "RPBE", "calculation": "the dielectric response", "qualified_as": {"TO phonon at Γ": "the highest polar mode's", "LO phonon at Γ": "the highest of several in any direction"}, "caution": "Some of these results are doubtful; see the notes after them.", "values": {"highest phonon at Γ with LO–TO splitting": 250, "TO phonon at Γ": 237, "LO phonon at Γ": 238}, "vCPU_hours": 0.68, "longest_run": "Our DFT code, RPBE DFPT Γ-point phonons, permittivity and Born charges with their ground state (12 atoms, 60 k-points, further k-points of its own for the field's response): 2.5 min on 16 vCPUs (AMD EPYC)", "notes_on_the_results": {"notes": ["In RPBE, whose gaps are usually too narrow, the least direct gap is only 1.41 eV, so ε∞, which screens the LO–TO splitting, may be too large."]}}], "GGAs with dispersion forces": [{"method": "BEEF-vdW", "program": "VASP 6.6.1", "structure_from": "BEEF-vdW", "calculation": "lattice dynamics at Γ", "caution": "Some of these results are doubtful; see the notes after them.", "values": {"highest phonon at Γ without LO–TO splitting": 249}}, {"method": "optB86b-vdW", "program": "VASP 6.6.1", "structure_from": "optB86b-vdW", "calculation": "lattice dynamics at Γ", "qualified_as": {"highest phonon at Γ with LO–TO splitting": "the same as without the splitting, since it is a metal in optB86b-vdW"}, "values": {"highest phonon at Γ without LO–TO splitting": 199, "highest phonon at Γ with LO–TO splitting": 199}}, {"method": "optB88-vdW", "program": "VASP 6.6.1", "structure_from": "optB88-vdW", "calculation": "lattice dynamics at Γ", "qualified_as": {"highest phonon at Γ with LO–TO splitting": "the same as without the splitting, since it is a metal in optB88-vdW"}, "values": {"highest phonon at Γ without LO–TO splitting": 243, "highest phonon at Γ with LO–TO splitting": 243}}, {"method": "PBE+D3", "program": "our DFT code", "structure_from": "PBE+D3", "calculation": "lattice dynamics at Γ", "qualified_as": {"highest phonon at Γ with LO–TO splitting": "the same as without the splitting, since it is a metal in PBE+D3"}, "values": {"highest phonon at Γ without LO–TO splitting": 210, "highest phonon at Γ with LO–TO splitting": 210}, "vCPU_hours": 2.9, "longest_run": "Our DFT code, PBE+D3 DFPT Γ-point phonons with their ground state (12 atoms, 360 k-points): 11 min on 16 vCPUs (AMD EPYC)"}, {"method": "rev-vdW-DF2", "program": "VASP 6.6.1", "structure_from": "rev-vdW-DF2", "calculation": "lattice dynamics at Γ", "qualified_as": {"highest phonon at Γ with LO–TO splitting": "the same as without the splitting, since it is a metal in rev-vdW-DF2"}, "values": {"highest phonon at Γ without LO–TO splitting": 199, "highest phonon at Γ with LO–TO splitting": 199}}, {"method": "revPBE+D3", "program": "our DFT code", "structure_from": "revPBE+D3", "calculation": "lattice dynamics at Γ", "qualified_as": {"highest phonon at Γ with LO–TO splitting": "the same as without the splitting, since it is a metal in revPBE+D3"}, "values": {"highest phonon at Γ without LO–TO splitting": 213, "highest phonon at Γ with LO–TO splitting": 213}, "vCPU_hours": 5.9, "longest_run": "Our DFT code, revPBE+D3 DFPT Γ-point phonons with their ground state (12 atoms, 392 k-points): 22 min on 16 vCPUs (Intel Xeon)"}, {"method": "rVV10", "program": "VASP 6.6.1", "structure_from": "rVV10", "calculation": "lattice dynamics at Γ", "qualified_as": {"highest phonon at Γ with LO–TO splitting": "the same as without the splitting, since it is a metal in rVV10"}, "values": {"highest phonon at Γ without LO–TO splitting": 235, "highest phonon at Γ with LO–TO splitting": 235}}, {"method": "vdW-DF-cx", "program": "VASP 6.6.1", "structure_from": "vdW-DF-cx", "calculation": "lattice dynamics at Γ", "qualified_as": {"highest phonon at Γ with LO–TO splitting": "the same as without the splitting, since it is a metal in vdW-DF-cx"}, "values": {"highest phonon at Γ without LO–TO splitting": 193, "highest phonon at Γ with LO–TO splitting": 193}}, {"method": "vdW-DF2", "program": "VASP 6.6.1", "structure_from": "vdW-DF2", "calculation": "lattice dynamics at Γ", "caution": "Some of these results are doubtful; see the notes after them.", "values": {"highest phonon at Γ without LO–TO splitting": 226}}, {"method": "vdW-DF3-opt2", "program": "VASP 6.6.1", "structure_from": "vdW-DF3-opt2", "calculation": "lattice dynamics at Γ", "qualified_as": {"highest phonon at Γ with LO–TO splitting": "the same as without the splitting, since it is a metal in vdW-DF3-opt2"}, "values": {"highest phonon at Γ without LO–TO splitting": 197, "highest phonon at Γ with LO–TO splitting": 197}}], "meta-GGAs": [{"method": "LAK", "program": "VASP 6.6.1", "structure_from": "LAK", "calculation": "lattice dynamics at Γ", "caution": "Some of these results are doubtful; see the notes after them.", "values": {"highest phonon at Γ without LO–TO splitting": 270}}, {"method": "MS2", "program": "VASP 6.6.1", "structure_from": "MS2", "calculation": "lattice dynamics at Γ", "caution": "Some of these results are doubtful; see the notes after them.", "values": {"highest phonon at Γ without LO–TO splitting": 270}}, {"method": "OFR2", "program": "VASP 6.6.1", "structure_from": "OFR2", "calculation": "lattice dynamics at Γ", "qualified_as": {"highest phonon at Γ with LO–TO splitting": "the same as without the splitting, since it is a metal in OFR2"}, "values": {"highest phonon at Γ without LO–TO splitting": 260, "highest phonon at Γ with LO–TO splitting": 260}}, {"method": "revTPSS", "program": "VASP 6.6.1", "structure_from": "revTPSS", "calculation": "lattice dynamics at Γ", "qualified_as": {"highest phonon at Γ with LO–TO splitting": "the same as without the splitting, since it is a metal in revTPSS"}, "values": {"highest phonon at Γ without LO–TO splitting": 256, "highest phonon at Γ with LO–TO splitting": 256}}, {"method": "r²SCAN", "program": "our DFT code", "structure_from": "r²SCAN", "calculation": "lattice dynamics at Γ", "caution": "Some of these results are doubtful; see the notes after them.", "values": {"highest phonon at Γ without LO–TO splitting": 266}, "vCPU_hours": 5.3, "longest_run": "Our DFT code, r²SCAN DFPT Γ-point phonons with their ground state (12 atoms, 336 k-points): 16 min on 16 vCPUs (AMD EPYC)"}, {"method": "r²SCAN", "program": "our DFT code", "structure_from": "r²SCAN", "calculation": "the dielectric response", "qualified_as": {"TO phonon at Γ": "the highest polar mode's", "LO phonon at Γ": "the highest of several in any direction"}, "caution": "Some of these results are doubtful; see the notes after them.", "values": {"highest phonon at Γ with LO–TO splitting": 266, "TO phonon at Γ": 250, "LO phonon at Γ": 250}, "vCPU_hours": 0.28, "longest_run": "Our DFT code, r²SCAN DFPT Γ-point phonons, permittivity and Born charges with their ground state (12 atoms, 90 k-points, further k-points of its own for the field's response): 62 s on 16 vCPUs (AMD EPYC)", "notes_on_the_results": {"notes": ["In r²SCAN, whose gaps are usually too narrow, the least direct gap is only 0.92 eV, so ε∞, which screens the LO–TO splitting, may be too large."]}}, {"method": "r²SCAN+D3", "program": "our DFT code", "structure_from": "r²SCAN+D3", "calculation": "lattice dynamics at Γ", "values": {"highest phonon at Γ without LO–TO splitting": 269}, "vCPU_hours": 6.0, "longest_run": "Our DFT code, r²SCAN+D3 DFPT Γ-point phonons with their ground state (12 atoms, 350 k-points): 23 min on 16 vCPUs (AMD EPYC)"}, {"method": "r²SCAN+D4", "program": "our DFT code", "structure_from": "r²SCAN+D4", "calculation": "lattice dynamics at Γ", "values": {"highest phonon at Γ without LO–TO splitting": 268}, "vCPU_hours": 2.6, "longest_run": "Our DFT code, r²SCAN+D4 finite-difference Γ-point phonons with their ground state (12 atoms, 588 k-points): 6.5 min on 16 vCPUs (AMD EPYC)"}, {"method": "r²SCAN+D4", "program": "our DFT code", "structure_from": "r²SCAN+D4", "calculation": "the dielectric response", "qualified_as": {"TO phonon at Γ": "the highest polar mode's", "LO phonon at Γ": "the highest of several in any direction"}, "caution": "Some of these results are doubtful; see the notes after them.", "values": {"highest phonon at Γ with LO–TO splitting": 268, "TO phonon at Γ": 251, "LO phonon at Γ": 251}, "vCPU_hours": 0.86, "longest_run": "Our DFT code, r²SCAN+D4 finite-difference Γ-point phonons with their ground state (12 atoms, 150 k-points): 1.9 min on 16 vCPUs (AMD EPYC)", "notes_on_the_results": {"notes": ["In r²SCAN, whose gaps are usually too narrow, the least direct gap is only 0.79 eV, so ε∞, which screens the LO–TO splitting, may be too large."]}}, {"method": "r²SCAN+rVV10", "program": "our DFT code", "structure_from": "r²SCAN+rVV10", "calculation": "lattice dynamics at Γ", "values": {"highest phonon at Γ without LO–TO splitting": 267}, "vCPU_hours": 2.9, "longest_run": "Our DFT code, r²SCAN+rVV10 finite-difference Γ-point phonons with their ground state (12 atoms, 350 k-points): 11 min on 16 vCPUs (Intel Xeon)"}, {"method": "r²SCAN+rVV10, harmonic", "program": "our DFT code", "structure_from": "r²SCAN+rVV10", "calculation": "harmonic phonons", "values": {"highest phonon at Γ without LO–TO splitting": 266}, "vCPU_hours": 45, "longest_run": "Our DFT code, r²SCAN+rVV10 single point (24 atoms, 384 k-points): 12 min on 16 vCPUs (Intel Xeon)"}, {"method": "r²SCAN-L", "program": "VASP 6.6.1", "structure_from": "r²SCAN-L", "calculation": "lattice dynamics at Γ", "caution": "Some of these results are doubtful; see the notes after them.", "values": {"highest phonon at Γ without LO–TO splitting": 255}}, {"method": "SCAN", "program": "VASP 6.6.1", "structure_from": "SCAN", "calculation": "lattice dynamics at Γ", "caution": "Some of these results are doubtful; see the notes after them.", "values": {"highest phonon at Γ without LO–TO splitting": 269}}], "hybrid functionals": [{"method": "B3LYP", "program": "our DFT code", "structure_from": "B3LYP", "calculation": "lattice dynamics at Γ", "caution": "Some of these results are doubtful; see the notes after them.", "values": {"highest phonon at Γ without LO–TO splitting": 269}, "vCPU_hours": 4.6, "longest_run": "Our DFT code, B3LYP DFPT Γ-point phonons with their ground state (12 atoms, 8 k-points): 14 min on 16 vCPUs (Intel Xeon)"}, {"method": "B3LYP", "program": "our DFT code", "structure_from": "B3LYP", "calculation": "the dielectric response", "qualified_as": {"TO phonon at Γ": "the highest polar mode's", "LO phonon at Γ": "the highest of several in any direction"}, "notes": ["Those differ slightly, which adds to the error of any difference between the runs, and can by itself fail a check."], "caution": "Some of these results are doubtful; see the notes after them.", "values": {"highest phonon at Γ with LO–TO splitting": 269, "TO phonon at Γ": 247, "LO phonon at Γ": 247}, "vCPU_hours": 12, "longest_run": "Our DFT code, B3LYP DFPT permittivity and Born charges with their ground state (12 atoms, 9 k-points): 12 min on 32 vCPUs (Intel Xeon)"}, {"method": "HSE06", "program": "our DFT code", "structure_from": "HSE06", "calculation": "lattice dynamics at Γ", "caution": "Some of these results are doubtful; see the notes after them.", "values": {"highest phonon at Γ without LO–TO splitting": 285}, "vCPU_hours": 4.7, "longest_run": "Our DFT code, HSE06 DFPT Γ-point phonons with their ground state (12 atoms, 18 k-points): 8.6 min on 16 vCPUs (AMD EPYC)"}, {"method": "HSE06", "program": "our DFT code", "structure_from": "HSE06", "calculation": "the dielectric response", "qualified_as": {"TO phonon at Γ": "the highest polar mode's", "LO phonon at Γ": "the highest of several in any direction"}, "notes": ["Those differ slightly, which adds to the error of any difference between the runs, and can by itself fail a check."], "caution": "Some of these results are doubtful; see the notes after them.", "values": {"highest phonon at Γ with LO–TO splitting": 285, "TO phonon at Γ": 266, "LO phonon at Γ": 266}, "vCPU_hours": 11, "longest_run": "Our DFT code, HSE06 DFPT permittivity and Born charges with their ground state (12 atoms, 36 k-points): 17 min on 32 vCPUs (AMD EPYC)"}, {"method": "HSE06+D3", "program": "our DFT code", "structure_from": "HSE06+D3", "calculation": "the dielectric response", "qualified_as": {"TO phonon at Γ": "the highest polar mode's", "LO phonon at Γ": "the highest of several in any direction"}, "values": {"highest phonon at Γ with LO–TO splitting": 291, "TO phonon at Γ": 273, "LO phonon at Γ": 273}, "vCPU_hours": 32, "longest_run": "Our DFT code, HSE06 DFPT permittivity and Born charges with their ground state (12 atoms, 36 k-points, 384-point k-mesh for the field's response in a reduced basis, 12-point k-mesh for the exact exchange in that response): 55 min on 32 vCPUs (Intel Xeon)"}, {"method": "HSEsol", "program": "our DFT code", "structure_from": "HSEsol", "calculation": "lattice dynamics at Γ", "caution": "Some of these results are doubtful; see the notes after them.", "values": {"highest phonon at Γ without LO–TO splitting": 288}, "vCPU_hours": 3.9, "longest_run": "Our DFT code, HSEsol DFPT Γ-point phonons with their ground state (12 atoms, 18 k-points): 9.0 min on 16 vCPUs (AMD EPYC)"}, {"method": "HSEsol", "program": "our DFT code", "structure_from": "HSEsol", "calculation": "the dielectric response", "qualified_as": {"TO phonon at Γ": "the highest polar mode's", "LO phonon at Γ": "the highest of several in any direction"}, "caution": "Some of these results are doubtful; see the notes after them.", "values": {"highest phonon at Γ with LO–TO splitting": 288, "TO phonon at Γ": 274, "LO phonon at Γ": 274}, "vCPU_hours": 21, "longest_run": "Our DFT code, HSEsol DFPT permittivity and Born charges with their ground state (12 atoms, 36 k-points, 384-point k-mesh for the field's response in a reduced basis, 12-point k-mesh for the exact exchange in that response): 32 min on 32 vCPUs (AMD EPYC)"}, {"method": "PBE0", "program": "our DFT code", "structure_from": "PBE0", "calculation": "lattice dynamics at Γ", "caution": "Some of these results are doubtful; see the notes after them.", "values": {"highest phonon at Γ without LO–TO splitting": 286}, "vCPU_hours": 4.6, "longest_run": "Our DFT code, PBE0 DFPT Γ-point phonons with their ground state (12 atoms, 18 k-points): 13 min on 16 vCPUs (Intel Xeon)"}, {"method": "PBE0", "program": "our DFT code", "structure_from": "PBE0", "calculation": "the dielectric response", "qualified_as": {"TO phonon at Γ": "the highest polar mode's", "LO phonon at Γ": "the highest of several in any direction"}, "notes": ["Those differ slightly, which adds to the error of any difference between the runs, and can by itself fail a check."], "caution": "Some of these results are doubtful; see the notes after them.", "values": {"highest phonon at Γ with LO–TO splitting": 286, "TO phonon at Γ": 267, "LO phonon at Γ": 267}, "vCPU_hours": 11, "longest_run": "Our DFT code, PBE0 DFPT permittivity and Born charges with their ground state (12 atoms, 36 k-points): 13 min on 32 vCPUs (Intel Xeon)"}, {"method": "r²SCAN0", "program": "our DFT code", "structure_from": "r²SCAN0", "calculation": "lattice dynamics at Γ", "caution": "Some of these results are doubtful; see the notes after them.", "values": {"highest phonon at Γ without LO–TO splitting": 293}, "vCPU_hours": 5.2, "longest_run": "Our DFT code, r²SCAN0 DFPT Γ-point phonons with their ground state (12 atoms, 18 k-points): 8.8 min on 16 vCPUs (AMD EPYC)"}, {"method": "r²SCAN0", "program": "our DFT code", "structure_from": "r²SCAN0", "calculation": "the dielectric response", "qualified_as": {"TO phonon at Γ": "the highest polar mode's", "LO phonon at Γ": "the highest of several in any direction"}, "caution": "Some of these results are doubtful; see the notes after them.", "values": {"highest phonon at Γ with LO–TO splitting": 293, "TO phonon at Γ": 268, "LO phonon at Γ": 268}, "vCPU_hours": 12, "longest_run": "Our DFT code, r²SCAN0 DFPT Γ-point phonons with their ground state (12 atoms, 18 k-points): 8.8 min on 16 vCPUs (AMD EPYC)"}, {"method": "r²SCANh", "program": "our DFT code", "structure_from": "r²SCANh", "calculation": "lattice dynamics at Γ", "caution": "Some of these results are doubtful; see the notes after them.", "values": {"highest phonon at Γ without LO–TO splitting": 278}, "vCPU_hours": 5.7, "longest_run": "Our DFT code, r²SCANh DFPT Γ-point phonons with their ground state (12 atoms, 18 k-points): 10 min on 16 vCPUs (Intel Xeon)"}]}, "without_a_value": [{"methods": ["lattice dynamics at Γ, on HSE06+D3 in our DFT code"], "why": "It ran, and gave no value of this that we count. Its report says: This tool's values are printed only as calculated, and are too unsure to count as results. It has a soft vibration that may be polar, which may need a finer k-mesh than is used for a cell of this size."}, {"methods": ["the dielectric response, on r²SCAN+rVV10 in our DFT code"], "why": "Our set-up doesn't run it: A permittivity needs an insulator, and this crystal has no gap, or almost none. That goes by its ground state in r²SCAN+rVV10, and not by the real crystal."}, {"methods": ["the dielectric response, on r²SCANh in our DFT code"], "why": "It ran, and gave no value of this that we count. Its report says: This tool's values are printed only as calculated, and are too unsure to count as results. The response to a field didn't converge with the k-points of our usual mesh, and a run on a finer one gave no result. "}, {"methods": ["the dielectric response, on LDA in our DFT code"], "why": "Our set-up doesn't run it: A permittivity needs an insulator, and this crystal has no gap, or almost none. That goes by its ground state in LDA, and not by the real crystal."}, {"methods": ["the dielectric response, on PBEsol in our DFT code"], "why": "Our set-up doesn't run it: A permittivity needs an insulator, and this crystal has no gap, or almost none. That goes by its ground state in PBEsol, and not by the real crystal."}, {"methods": ["the dielectric response, on revPBE+D3 in our DFT code"], "why": "Our set-up doesn't run it: A permittivity needs an insulator, and this crystal has no gap, or almost none. That goes by its ground state in revPBE+D3, and not by the real crystal."}, {"methods": ["the dielectric response, on r²SCAN+D3 in our DFT code"], "why": "Our set-up doesn't run it: A permittivity needs an insulator, and this crystal has no gap, or almost none. That goes by its ground state in r²SCAN+D3, and not by the real crystal."}, {"methods": ["the dielectric response, on PBE+D3 in our DFT code"], "why": "Our set-up doesn't run it: A permittivity needs an insulator, and this crystal has no gap, or almost none. That goes by its ground state in PBE+D3, and not by the real crystal."}], "notes_on_the_results": {"notes_on_several_methods": [{"methods": ["LDA", "PBEsol", "optB86b-vdW", "PBE+D3", "rev-vdW-DF2", "revPBE+D3", "vdW-DF-cx", "vdW-DF3-opt2"], "note": "Its relaxed structure has space group Pa-3."}, {"methods": ["AM05", "BLYP", "PBE", "revPBE", "RPBE", "BEEF-vdW", "vdW-DF2", "LAK", "MS2", "r²SCAN", "r²SCAN-L", "SCAN", "B3LYP", "HSE06", "HSEsol", "PBE0", "r²SCAN0", "r²SCANh"], "note": "The lowest frequency is too near zero to tell whether the crystal would distort, since for such a vibration a real one under 20 cm⁻¹ can't be told from an imaginary one."}, {"methods": ["BLYP", "revPBE", "RPBE", "B3LYP"], "note": "Its relaxation moved far from the starting structure, so its bonding may differ from the real crystal's."}, {"methods": ["BLYP", "revPBE", "RPBE", "B3LYP"], "note": "Its layers, chains or molecules are all but unbound in this functional, so its volume probably depends on where the relaxation stopped."}, {"methods": ["BLYP in our DFT code, on the structure from BLYP", "PBE in our DFT code, on the structure from PBE", "revPBE in our DFT code, on the structure from revPBE", "RPBE in our DFT code, on the structure from RPBE", "r²SCAN in our DFT code, on the structure from r²SCAN"], "note": "The k-mesh may be coarse for the vibrations. It wasn't refined further, since a small error in their forces would change the static permittivity by under 4%."}, {"methods": ["B3LYP in our DFT code, on the structure from B3LYP", "HSE06 in our DFT code, on the structure from HSE06", "PBE0 in our DFT code, on the structure from PBE0", "r²SCAN0 in our DFT code, on the structure from r²SCAN0"], "note": "The field's k-mesh was a little too coarse. So the response is corrected by two thirds of the change that r²SCAN shows from that mesh to a converged one, since HSE06's electronic permittivity changed by about that share in our tests."}]}}